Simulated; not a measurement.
{"formula": "C14H16CdN2O6S", "space_group": "C2/c", "property": "surface energy and band edges", "of": {"face": "(0 1 0)", "termination": "2 H (out of H2S), with 2 C (out of C6H4O4) at 0.94 Å, 2 H at 1.25 Å, half a plane of C at 2.18 Å, 2 H at 2.58 Å, C4H4O4 (out of C6H4O4) at 3.41 Å, S (out of H2S) at 4.24 Å and C2N2 at 4.58 Å beneath it as cut"}, "method": {"name": "r²SCAN+rVV10 on a slab, with HSE06 for the band edges that are marked so", "program": "dft", "known_error": "In our tests on ten faces, ionisation energies were on average 0.4 eV off in HSE06 and 0.8 in r²SCAN, and up to 1.1 and 1.7 too low (MgO), and seven faces' affinities 0.3 and 0.4 eV off on average, and up to 0.9 and 1.2; the surface energy is untested."}, "notes": ["Layers, chains or molecules can stay where the learned potential left them, with forces under the limit, so the outer atoms' moves are unsure.", "The cut isn't flat, but goes round some atoms.", "The cut breaks only hydrogen bonds, 4.1 H···O (1.71 Å) per nm², for the two new faces together.", "The slab is bare and stoichiometric. A learned potential (PET-OMat) chose its cut and starting positions, from which r²SCAN+rVV10 relaxed it, with its middle held. A reconstruction may have been missed.", "The remaining notes are on the crystal's structure and ground state.", "The gap in r²SCAN+rVV10 is typically 20 to 30% too narrow, by our tests."], "values": {"surface_energy_J_per_m2": 0.3, "ionisation_energy_eV": 5.05, "electron_affinity_eV": 2.22, "ionisation_energy_hse06_eV": 5.34, "electron_affinity_hse06_eV": 1.83, "gap_at_face_eV": 2.83, "tensile_surface_stress_averaged_over_directions_N_per_m": 0.4, "outer_atoms_move_out_from_slab_middle_A": {"H": -0.04}}, "structure": {"cell": {"a": 15.131, "b": 14.7, "c": 6.91, "beta": 111.23}, "sites": [["N", "8f", 0.0925, 0.1652, 0.2535], ["H", "8f", 0.0802, 0.1466, 0.7463], ["H", "8f", 0.0991, 0.4178, 0.1344], ["H", "8f", 0.0893, 0.4708, 0.3219], ["H", "8f", 0.1919, 0.2844, 0.0842], ["H", "8f", 0.1992, 0.2555, 0.7309], ["H", "8f", 0.2161, 0.3027, 0.3485], ["H", "8f", 0.2002, 0.4126, 0.7534], ["H", "8f", 0.2221, 0.0613, 0.7514], ["Cd", "4e", 0, 0.2931, 0.25], ["C", "8f", 0.0447, 0.0828, 0.7491], ["C", "8f", 0.0479, 0.0851, 0.2512], ["C", "8f", 0.0926, 0.0006, 0.25], ["C", "8f", 0.1798, 0.1653, 0.2484], ["C", "8f", 0.1855, 0.0023, 0.2511], ["C", "8f", 0.2255, 0.2541, 0.2385], ["C", "8f", 0.2288, 0.0839, 0.2493], ["O", "8f", 0.0326, 0.3007, 0.6133], ["O", "8f", 0.0794, 0.4173, 0.8802], ["O", "8f", 0.1046, 0.4105, 0.2805], ["S", "4e", 0, 0.6418, 0.25]], "relaxed_in": "r²SCAN+rVV10", "starting_structure": "a measured one from the Crystallography Open Database", "slab": {"atoms": 240, "thickness_A": 22.0, "surface_cell": {"a": 6.91, "b": 15.13, "gamma": 68.8}}}, "ground_state": {"method": "r²SCAN+rVV10", "program": "dft", "energy_above_hull_meV_per_atom": 149, "magnetic_order": "none"}, "run_times": {"this_property": ["The learned potential PET-OMat, first guess at the structure, which DFT may not use (80 atoms): 27 s on 4 vCPUs (AMD EPYC).", "The learned potential PET-OMat, screening and relaxations of candidate slabs, 6 runs: from 9 s (at most 128 atoms) to 15 min (at most 200 atoms, 4 faces) on 16 vCPUs (AMD EPYC), summing to 35 min.", "r²SCAN+rVV10 relaxation in a fixed cell, 6 runs (cell with vacuum): from 71 s (160 atoms, 4 k-points, 12 steps) to 3.4 min (160 atoms, 6 k-points, 10 steps) on 16 vCPUs, summing to 11 min.", "r²SCAN+rVV10 single point, 12 runs: from 11 s (80 atoms, 24 k-points) to 75 s (240 atoms, 6 k-points, cell with vacuum) on 16 vCPUs, summing to 7.4 min.", "r²SCAN+rVV10 single point with band energies, 5 runs: from 7 s (80 atoms, 12 k-points, bands at 1 k-point) to 3.2 min (240 atoms, 4 k-points, bands at 14 k-points, cell with vacuum) on 16 vCPUs, summing to 6.4 min.", "HSE06 single point with band energies (80 atoms, 18 k-points, bands at 1 k-point): 34 s on 32 vCPUs (Intel Xeon).", "HSE06 single point, 3 runs (160 atoms, cell with vacuum): from 64 s (2 k-points) to 4.4 min (4 k-points) on 16 vCPUs, summing to 8.1 min.", "Together these used 18 vCPU-hours.", "These runs were for 3 cuts of its faces together."]}}